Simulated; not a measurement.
{"film": "amorphous InGaZnO₄", "defect": "an oxygen vacancy", "method": "Plane-wave PAW DFT in VASP 6.6.1, with the potentials In_d, Ga_d_GW, Zn, O and H, at 450 eV, in a periodic amorphous cell of about 72 metal atoms, made self-consistent at the one k-point (¼, ¼, ¼). Each run begins with a rough one in PBEsol, which in a charged cell gives a BRMIX warning, as it starts from neutral atoms. Every run is a single point at a structure that r²SCAN relaxed in our DFT code, in a cell that a learned potential had quenched. A defect's structure is a minimum from a search about one site. It needn't be the lowest there, nor its charge the stable one. The cell has one defect for about 100 O, and a uniform background cancels any charge. Its O are matched to the perfect film's by the least movement, which also names any vacant site, and a distance from the defect is from the nearest of that site and its H. The O K edge is the absorption of X-rays by one O's 1s electron, in the dipole approximation, as the mean of three polarisations. The cell is made self-consistent, without spin, with a whole 1s electron or half of one taken from that O and from the cell, in the meta-GGA r²SCAN or LAK. With that density held, the empty levels are found at four special k-points. A line's energy is its level, plus the cost in total energy of the whole hole in the same functional, plus one constant for each method, which puts crystalline ZnO's highest peak at 537.6 eV, the median of seven published spectra, which span 1.1 eV. Lines are Gaussians, 1 eV wide at half height, and there are no vibrations or excitations of a second electron. Everything is for 528 to 548 eV. The edge is where the cross-section first reaches 0.25 Mb, the mean energy is weighted by it, and a peak is a maximum that stands out by 3% of the highest. An initial-state shift is the depth of r²SCAN's 1s level with no hole, less the mean in the perfect cell. For that, the levels of the half of the atoms that lie furthest from the defect are aligned with the perfect cell's. The O is the hydroxyl's, or at a vacancy the one within 4 Å whose level the vacancy changes most, up or down. It's compared with the O at the same site of the perfect film. A film's spectrum would be the mean over all its O. The initial-state shifts aren't corrected for the charged defect's periodic images or background. In, Ga and Zn count as bonded to O within 2.65, 2.35 and 2.5 Å, and to H within 2.45, 2.2 and 2.25, and H to O within 1.3.", "film's_making": "The film is modelled by 8 cubic, periodic and stoichiometric cells of 168 atoms, with no surface and no hydrogen of their own. A learned potential cooled each from a melt, at 10 K/ps from 1,900 to 700 K, at no pressure. r²SCAN relaxed the cells to zero pressure, though a cube keeps a shear stress of about 1 GPa, and aged them: it put a vacancy (neutral, and +2) or a proton at each O, or a hydride beside each metal atom, relaxed, undid that and relaxed again, and kept any form that was over 0.04 eV lower with no O–O or metal–metal bond. A wider search can still find lower ones. A sputtered or ALD film isn't made so, and its structure may differ.", "known_errors": "At three sites in r²SCAN with a whole hole, a 3×3×3 mesh in place of the four k-points changed the cross-section by 1% on average, and moved the edge and peaks by at most 0.1 eV, though a faint peak can come or go. No larger cell was tried, and no second code has repeated a spectrum.", "lab_check": "Six measured peaks of crystalline β-Ga₂O₃, In₂O₃ and Mg(OH)₂ were compared with our nearest ones. On the scale that we had fixed beforehand, from the highest peaks of ZnO and MgO, r²SCAN's with a whole hole were 1.0 eV off on average, or 30% of the peaks' spacing, which misses our bar of 15%. That matched different peaks of MgO, so after seeing the spectra we set the scale here on ZnO alone. On it the miss is 0.5 eV (15%) with a whole hole in either functional, which is no fresh test. Half a hole does as well on the oxides, but gives no separate first peak in the hydroxide. The heights weren't checked, and we found no measured spectrum of a film like these or of a defect.", "series": "O K edges: oxygen vacancies in amorphous InGaZnO₄", "cell": {"name": "cell 6, site 161", "atoms_with_no_defect": "In24 Ga24 Zn24 O96", "side_Å": 12.75, "film's_density_g/cm³": 5.84}, "charge": "+2", "metals_about_the_vacant_site_in_the_perfect_film": "In2Ga", "atoms_within_4_Å_of_the_defect_or_described_below,_by_their_numbers_in_this_cell,_xyz_in_Å": "the vacant site: 0.00 0.00 0.00; Ga 28: -2.02 -0.62 -1.09; In 21: 1.99 -1.41 -0.32; O 97: -1.11 0.76 -2.07; In 22: -0.32 2.12 1.28; O 95: -2.15 0.97 0.87; O 140: -2.10 -1.65 0.44; O 126: 1.45 -0.88 -2.19; O 156: 1.77 -1.42 1.82; Ga 33: 0.67 0.59 -2.83; O 94: 0.50 -2.98 -0.18; Zn 56: -0.05 -2.57 1.66; O 78: 1.17 2.10 -1.96; O 135: 0.42 0.90 2.96; Ga 35: -2.34 -0.59 2.07; O 160: -1.43 -2.07 -2.19; O 133: 1.79 2.61 1.13; O 96: -1.02 -1.57 3.00; O 89: 3.61 -0.09 -0.13; O 150: -0.77 3.58 -0.13; In 4: -0.79 3.02 -2.11; Zn 49: 0.45 -2.39 -2.96; Ga 39: 1.88 -0.36 3.47", "O": "atom 97", "is": "the most changed O within 4 Å", "neighbours_(and_how_many_O_each_metal_has)": "Ga at 1.92 Å (4 O), Ga at 1.94 Å (4 O), Zn at 1.99 Å (5 O), In at 2.28 Å (6 O)", "from_the_defect_Å": 2.47, "in_the_perfect_film": "Zn at 1.89 Å (4 O), Ga at 1.92 Å (4 O), Ga at 2.09 Å (6 O), In at 2.18 Å (6 O)", "moved_from_there_Å": 0.26, "initial-state_shift_in_r²SCAN_eV": 0.94, "of_which_the_change_from_the_perfect_film_eV": 0.45, "absorption_in_the_perfect_film": {"cross-section_in_Mb_at_every_0.5_eV_from_528_eV": {"r²SCAN, whole hole": "0.00 0.00 0.00 0.00 0.00 0.00 0.00 0.02 0.07 0.15 0.27 0.52 0.92 1.39 1.56 1.28 0.93 0.71 0.58 0.56 0.68 0.84 0.79 0.62 0.54 0.54 0.58 0.56 0.51 0.46 0.39 0.31 0.25 0.25 0.29 0.35 0.41 0.42 0.40 0.36 0.34", "r²SCAN, half a hole": "0.00 0.00 0.00 0.00 0.00 0.00 0.02 0.05 0.09 0.16 0.28 0.45 0.72 1.14 1.49 1.42 1.13 0.92 0.77 0.75 0.89 1.01 0.92 0.76 0.67 0.71 0.78 0.76 0.73 0.64 0.47 0.34 0.29 0.30 0.35 0.42 0.46 0.45 0.43 0.41 0.43", "LAK, whole hole": "0.00 0.00 0.00 0.00 0.00 0.00 0.01 0.03 0.09 0.17 0.29 0.56 0.96 1.38 1.50 1.21 0.89 0.67 0.54 0.53 0.64 0.79 0.76 0.60 0.51 0.51 0.55 0.53 0.49 0.45 0.39 0.32 0.26 0.25 0.28 0.34 0.39 0.41 0.39 0.35 0.34"}, "peaks_in_eV_(and_Mb)": {"r²SCAN, whole hole": "534.9 (1.57), 538.6 (0.86), 541.1 (0.58), 546.4 (0.42)", "r²SCAN, half a hole": "535.1 (1.52), 538.5 (1.01), 541.1 (0.78), 546.2 (0.46)", "LAK, whole hole": "534.8 (1.52), 538.7 (0.81), 541.1 (0.55), 546.5 (0.41)"}, "edge_eV": {"r²SCAN, whole hole": 532.93, "r²SCAN, half a hole": 532.91, "LAK, whole hole": 532.87}, "mean_energy_eV": {"r²SCAN, whole hole": 538.76, "r²SCAN, half a hole": 539.06, "LAK, whole hole": 538.72}}, "absorption_with_the_defect": {"cross-section_in_Mb_at_every_0.5_eV_from_528_eV": {"r²SCAN, whole hole": "0.00 0.00 0.00 0.00 0.00 0.00 0.00 0.01 0.05 0.18 0.40 0.66 1.01 1.37 1.59 1.31 0.85 0.60 0.54 0.56 0.57 0.61 0.66 0.64 0.63 0.60 0.57 0.58 0.52 0.45 0.42 0.38 0.34 0.35 0.39 0.41 0.43 0.44 0.44 0.42 0.37", "r²SCAN, half a hole": "0.00 0.00 0.00 0.00 0.00 0.00 0.01 0.04 0.11 0.21 0.33 0.50 0.79 1.22 1.59 1.55 1.14 0.81 0.71 0.71 0.73 0.76 0.77 0.76 0.74 0.70 0.74 0.74 0.68 0.63 0.53 0.44 0.40 0.44 0.47 0.50 0.53 0.53 0.50 0.45 0.42", "LAK, whole hole": "0.00 0.00 0.00 0.00 0.00 0.00 0.00 0.02 0.08 0.23 0.45 0.69 1.02 1.32 1.49 1.21 0.78 0.58 0.54 0.55 0.54 0.58 0.63 0.61 0.60 0.59 0.55 0.54 0.49 0.43 0.41 0.37 0.34 0.35 0.39 0.41 0.42 0.44 0.44 0.41 0.35"}, "peaks_in_eV_(and_Mb)": {"r²SCAN, whole hole": "535.0 (1.59), 539.0 (0.66), 546.6 (0.44)", "r²SCAN, half a hole": "535.2 (1.64), 538.8 (0.77), 546.2 (0.54)", "LAK, whole hole": "534.9 (1.49), 539.0 (0.63), 546.7 (0.45)"}, "edge_eV": {"r²SCAN, whole hole": 532.67, "r²SCAN, half a hole": 532.69, "LAK, whole hole": 532.54}, "mean_energy_eV": {"r²SCAN, whole hole": 538.91, "r²SCAN, half a hole": 539.2, "LAK, whole hole": 538.88}}, "change_from_the_perfect_film_eV": {"edge": {"r²SCAN, whole hole": -0.26, "r²SCAN, half a hole": -0.22, "LAK, whole hole": -0.33}, "mean energy": {"r²SCAN, whole hole": 0.15, "r²SCAN, half a hole": 0.15, "LAK, whole hole": 0.16}}, "run_times": ["r²SCAN ground state, with core levels and field gradients, in VASP, 2 runs (167 to 168 atoms): 497 to 762 s each on 16 vCPUs (Intel Xeon).", "r²SCAN single point with a core hole, and its absorption at that density, in VASP, 2 runs (167 to 168 atoms): 1,659 to 1,896 s each on 16 vCPUs (AMD EPYC, Intel Xeon).", "r²SCAN single point with half a core hole, and its absorption at that density, in VASP, 2 runs (167 to 168 atoms): 1,916 to 2,347 s each on 16 vCPUs (AMD EPYC, Intel Xeon).", "LAK single point with a core hole, and its absorption at that density, in VASP, 2 runs (167 to 168 atoms): 1,475 to 1,598 s each on 16 vCPUs (AMD EPYC).", "LAK ground state, with core levels and field gradients, in VASP, 2 runs (167 to 168 atoms): 689 to 847 s each on 16 vCPUs (AMD EPYC, Intel Xeon)."]}